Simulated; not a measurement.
{"formula": "Zr5Si3", "space_group": "P6_3/mcm", "property": "relaxed structure and ground state", "method": {"name": "r²SCAN+rVV10", "program": "dft", "in_general": "The crystal is relaxed with density functional theory in a plane-wave PAW code, using r²SCAN+rVV10, with spin. That is r²SCAN, a meta-GGA functional, with the nonlocal rVV10 term for dispersion forces. DFT starts from a learned potential's guess (PET-MAD or PET-OMat) where that lies near the starting structure, and from the starting structure too where the guess goes far. A few collinear magnetic orders are tried wherever a moment survives, and the relaxation keeps the starting symmetry unless such an order lowers it. All this is at 0 K, for perfectly ordered crystals, without zero-point energy, spin–orbit coupling or a Hubbard U."}, "values": {"volume_Å3_per_atom": 19.16, "density_g_per_cm3": 5.86, "formation_energy_eV_per_atom": -0.884, "cohesive_energy_eV_per_atom": 6.43, "band_gap_eV": 0.0, "magnetic_order": "none"}, "structure": {"cell": {"a": 7.981, "c": 5.556}, "sites": [["Zr", "4d", "1/3", "2/3", 0], ["Zr", "6g", 0.2538, 0, 0.25], ["Si", "6g", 0.6111, 0, 0.25]], "relaxed_in": "r²SCAN+rVV10", "starting_structure": "a measured one from the Crystallography Open Database", "before_relaxation": {"space_group": "P6_3/mcm", "cell": {"a": 7.886, "c": 5.558}, "sites": [["Zr", "4d", "1/3", "2/3", 0], ["Zr", "6g", 0.25, 0, 0.25], ["Si", "6g", 0.61, 0, 0.25]]}}, "measured": ["Measured at an unlisted temperature: a = 7.886 Å and c = 5.558 Å (Monatshefte für Chemie 84, 677, 1953; COD 1540890). The relaxed volume is 2.4% larger. In the measured cell, the relaxed fractional coordinates put every atom within 0.03 Å of its measured place."], "notes_on_the_results": {"notes": ["Relaxed Zr₅Si₃: space group P6_3/mcm, 16 atoms in the primitive cell, 19.16 Å³ per atom, 5.86 g/cm³", "Neighbours: Zr1 has 8 Zr (2 at 2.78 and 6 at 3.33 Å) and 6 Si at 2.83 Å. Zr2 has 5 Si (2 at 2.73, 1 at 2.85 and 2 at 2.98 Å) and 10 Zr (4 at 3.33, 4 at 3.44 and 2 at 3.51 Å). Si has 9 Zr at 2.73 to 2.98 Å. The shortest Si–Si distance is 3.30 Å.", "Formation energy: −0.884 eV per atom, from ω-Zr (space group P6/mmm, lower in r²SCAN+rVV10 than its usual form) and Si (space group Fd-3m).", "Cohesive energy: 6.43 eV per atom, from free atoms. The elements' own are Zr 5.98, Si 4.82. The calculated values leave out spin–orbit coupling, which lowers the cohesive energy of this crystal by 0.07 eV per atom, to 6.36. That estimate has only the changes in the elements' own cohesive energies.", "Magnetism: no moments. No lower state came from starting with parallel or opposed spins. The relaxation ended with a net 0.26 μB in its cell of 16 atoms, which counts as only a trace, so the final run had no spin.", "Band gap (r²SCAN+rVV10): none, so it is a metal. The density of states at the Fermi level, averaged over about 0.1 eV, is 0.36 per eV per atom."]}, "run_times": {"this_calculation": ["r²SCAN+rVV10 single point, 4 runs (16 atoms): from 7 s (175 k-points, light settings) to 29 s (36 k-points, spin-polarised) on 4 vCPUs (AMD EPYC), summing to 55 s.", "r²SCAN+rVV10 single point, 9 runs: from 6 s (16 atoms, 175 k-points, spin-polarised, light settings) to 58 s (32 atoms, 126 k-points, spin-polarised, light settings) on 16 vCPUs, summing to 3.6 min.", "r²SCAN+rVV10 relaxation (16 atoms, 175 k-points, spin-polarised, 5 steps): 86 s on 16 vCPUs (AMD EPYC).", "r²SCAN+rVV10 single point with band energies (16 atoms, 175 k-points, bands at 96 k-points): 12 s on 16 vCPUs (AMD EPYC).", "Together these used 87 vCPU-minutes."]}}